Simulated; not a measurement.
{"formula": "HgSb4S8", "space_group": "C2/m", "property": "the electronic and static permittivities, Born charges and optical vibrations at Γ", "method": {"name": "the dielectric response, starting from the crystal as relaxed in PBEsol", "program": "our DFT code", "run_in": "PBEsol", "as_run": ["Our DFT code calculated the response to a field and the vibrations at Γ by perturbation theory in PBEsol, for the relaxed crystal."], "by_quantity": ["birefringence: PBEsol, of the electrons alone, at long wavelengths; in size", "refractive index: PBEsol, of the electrons alone, at long wavelengths"], "in_general": "Perturbation theory gives the electronic permittivity and, except in most magnets, the Born charges. Where it can't take the ground state's functional, another stands in. Harmonic vibrations give the ions' part. Against measurements, r²SCAN's electronic permittivity was typically 5% off (HSE06's 2%), at worst 31% high or 66% low, and the top frequency 3%. Across 120 crystals, r²SCAN's static permittivity was typically 4% off below 20, and 21% above. Our DFT code gives the electrons' response and force constants. A repeat uses VASP. Our own scripts take slopes where runs give only forces or Berry phases, impose symmetry and sum rules, find the modes, and apply Gonze and Lee's formulas.", "caveats": ["In our tests r²SCAN's ε∞ was 7% above measurement in GaAs, but 29% in Cu₂O, whose band edge has d states."]}, "notes": ["Our DFT code calculated the response to a field and the vibrations at Γ by perturbation theory in PBEsol, for the relaxed crystal."], "caution": "Some of these results are doubtful; see the notes after them.", "values": {"electronic_permittivity": 13.22, "static_permittivity": 87.9, "refractive_index": 3.637, "birefringence": 0.644, "lowest_optical_vibration_at_Γ_in_cm⁻¹": 28, "highest_vibration_at_Γ_without_the_longitudinal_shift_in_cm⁻¹": 468, "highest_vibration_at_Γ_with_the_longitudinal_shift_in_cm⁻¹": 468}, "structure": {"cell": {"a": 15.045, "b": 3.887, "c": 11.38, "beta": 115.3}, "sites": [["Hg", "2a", 0, 0, 0], ["Sb", "4i", 0.3344, 0, 0.1543], ["Sb", "4i", 0.3717, 0, 0.5772], ["S", "4i", 0.0255, 0, 0.8104], ["S", "4i", 0.0757, 0, 0.5552], ["S", "4i", 0.2255, 0, 0.3614], ["S", "4i", 0.3061, 0, 0.9216]], "relaxed_in": "PBEsol", "starting_structure": "a measured one from the Crystallography Open Database"}, "notes_on_the_results": {"notes": ["Electronic permittivity ε∞, with the ions held: 15.36 along b, and from 10.73 to 13.59 in the plane of a and c, with a mean of 13.22. Well below the gap and above the vibrations, the mean gives a refractive index of 3.637, and the birefringence is 0.644. Light that passes straight through the layers has indices of 3.670 and 3.919, which differ by 0.250. In PBEsol, whose gaps are usually too narrow, the least direct gap is only 1.17 eV, so the index and the figures that follow from it may be too large. In our tests r²SCAN's ε∞ was 7% above measurement in GaAs, but 29% in Cu₂O, whose band edge has d states.", "Born charges in e, as means over directions, with their range over an element's sites: Hg +1.63, Sb +4.76 to +5.03, S −2.93 to −2.07.", "Static permittivity, with the ions free and the cell held: 220 along b, and from 17.4 to 26.6 in the plane of a and c, with a mean of 87.9. For a field straight across the layers it is 18.1. Of the 74.6 that the ions add to the mean, 35.8 comes from the vibration at 75 cm⁻¹ (kinetic energy 75% S and 16% Sb), 20.9 from that at 28 cm⁻¹ (64% Sb and 27% Hg) and 9.76 from that at 42 cm⁻¹ (57% Sb and 40% Hg). The polar vibrations' mean frequency, weighted by what each adds and taken over inverse squares, is 43 cm⁻¹.", "Optical vibrations at Γ, without the longitudinal shift, run from 28 to 468 cm⁻¹, and number 36. The lowest one's kinetic energy is 64% Sb and 27% Hg, and the highest one's 100% S. With the field that a long polar wave brings, the polar vibrations reach 362 cm⁻¹ at most, so the highest frequency is still the 468 of one that isn't polar."], "on_the_method": {"caveats": ["In PBEsol, whose gaps are usually too narrow, the least direct gap is only 1.17 eV, so the index and the figures that follow from it may be too large."]}}, "run_times": {"this_calculation": ["Our DFT code, PBEsol DFPT Γ-point phonons, permittivity and Born charges with their ground state (13 atoms, 96 k-points, further k-points of its own for the field's response): 63 s on 16 vCPUs (AMD EPYC).", "Our DFT code, PBEsol DFPT Γ-point phonons with their ground state (13 atoms, 400 k-points): 3.8 min on 16 vCPUs (Intel Xeon).", "Together these used 78 vCPU-minutes."]}}